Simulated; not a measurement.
{"formula": "C12H12FeN10O2", "space_group": "P2_1/c", "property": "orbital make-up of the electronic states", "method": {"name": "r²SCAN+rVV10, with Löwdin's projections of the states", "program": "our DFT code", "known_error": "In our tests on 61 crystals, our DFT code and VASP agreed within 0.05 eV on a centre and 1 point on a share nine times in ten, but another choice of orbitals often changes a share by 10 to 60% of itself, and typically moves a centre by 0.1 eV, or by 0.3 for an early metal's d and 0.7 for a metal's p."}, "notes": ["Our DFT code projects the states on free atoms' orbitals, made orthogonal by Löwdin's method, and our own script averages over energy, so counts and shares are approximate.", "A shell's centre is the mean energy of the middle 80% of its filled states, over all its element's atoms, and its marks are the means around their 10% and 90% points. Its count includes its share of the bonds, so a formally empty shell has one too.", "Energies are from the valence-band top, and states are counted down to −12 eV. A shell may have gaps between its marks, so its centre is a mean and needn't be a level. Weight in a distant band can pull a mark far out, and the centre too.", "The shares of the highest filled and the lowest empty state are means over any states that are degenerate with them. Those within 0.3 eV can differ, since a flatter band nearby can outweigh that state.", "The rest of the states lies in shells that aren't named, such as most elements' outer s, or in no orbital, as between the atoms. Most metals' empty p shells aren't projected on, so their neighbours' counts and shares take in part of that weight."], "caution": "Some of these results are doubtful; see the notes after them.", "values": {"filled_shells": {"Fe 3d": {"electrons_per_atom": 6.5, "centre_eV": -0.77, "lower_mark_eV": -5.2, "upper_mark_eV": 0.0}, "C 2p": {"electrons_per_atom": 2.5, "centre_eV": -6.21, "lower_mark_eV": -9.8, "upper_mark_eV": -2.8}, "O 2p": {"electrons_per_atom": 5.0, "centre_eV": -6.13, "lower_mark_eV": -9.6, "upper_mark_eV": -3.4}, "N 2p": {"electrons_per_atom": 3.1, "centre_eV": -5.52, "lower_mark_eV": -10.2, "upper_mark_eV": -3.1}, "H 1s": {"electrons_per_atom": 0.6, "centre_eV": -7.58, "lower_mark_eV": -10.3, "upper_mark_eV": -4.8}}, "shares_within_0.3_eV_of_the_valence_band_top_percent": {"Fe 3d": 86, "C 2p": 7, "O 2p": 3, "N 2p": 3, "the rest": 1}, "shares_within_0.3_eV_of_the_conduction_band_bottom_percent": {"C 2p": 59, "N 2p": 36, "Fe 3d": 1, "the rest": 4}, "shares_of_the_highest_filled_state_percent": {"Fe 3d": 87, "C 2p": 6, "N 2p": 3, "O 2p": 3, "the rest": 1}, "shares_of_the_lowest_empty_state_percent": {"C 2p": 61, "N 2p": 34, "Fe 3d": 1, "the rest": 4}}, "structure": {"cell": {"a": 7.883, "b": 12.343, "c": 6.983, "beta": 98.57}, "sites": [["Fe", "2a", 0, 0, 0], ["C", "4e", 0.0855, 0.2156, 0.959], ["C", "4e", 0.2264, 0.1596, 0.8934], ["C", "4e", 0.3148, -0.0101, 0.8108], ["C", "4e", 0.3681, 0.2089, 0.8346], ["C", "4e", 0.4571, 0.034, 0.7445], ["C", "4e", 0.4866, 0.1448, 0.759], ["O", "4e", 0.143, 0.0092, 0.2613], ["N", "4e", 0.0497, 0.1797, 0.4706], ["N", "4e", 0.0416, 0.6549, 0.4891], ["N", "4e", 0.1032, 0.677, 0.9679], ["N", "4e", 0.1587, 0.7245, 0.4434], ["N", "4e", 0.2007, 0.0506, 0.8869], ["H", "4e", 0.1088, 0.0692, 0.3429], ["H", "4e", 0.1387, 0.5578, 0.8389], ["H", "4e", 0.2913, 0.5965, 0.3068], ["H", "4e", 0.3815, 0.2039, 0.3461], ["H", "4e", 0.4011, 0.6808, 0.788], ["H", "4e", 0.4524, 0.4815, 0.8122]], "relaxed_in": "r²SCAN+rVV10", "starting_structure": "a measured one from the Crystallography Open Database"}, "ground_state": {"method": "r²SCAN+rVV10", "program": "our DFT code", "energy_above_hull_meV_per_atom": 229, "magnetic_order": "none"}, "notes_on_the_results": {"notes": ["What a shell has below the lowest energy that is counted, as in the 2s bands of N, O and F, is left out, so its count can be short. That limit may run through a band here, so the marks and centres of N 2p and H 1s may depend on it.", "The remaining notes are on the crystal's structure and ground state.", "Its volume ends 12% smaller than in the measured structure from which it began. The calculation leaves out thermal and zero-point expansion.", "An atom of Fe has a shortest bond of 1.94 Å, against 2.14 in the starting structure. So it may have ended in a lower spin state than the real crystal's, and then the structure, moments and gap aren't the real one's.", "In our tests on crystals of molecules, so narrow a gap in r²SCAN+rVV10 was typically 40 to 50% narrower than HSE06's."]}, "run_times": {"this_property": ["Our DFT code, r²SCAN+rVV10 single point with density of states (74 atoms, 48 k-points, 280-point k-mesh for the density of states): 4.6 min on 16 vCPUs (Intel Xeon)."]}}